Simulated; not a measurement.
{"film": "amorphous InGaZnO₄ (cooled at 3 K/ps)", "defect": "one added H", "method": "Plane-wave PAW DFT in VASP 6.6.1, with the potentials In_d, Ga_d_GW, Zn, O and H, at 450 eV, in a periodic amorphous cell of about 72 metal atoms, made self-consistent at the one k-point (¼, ¼, ¼). Each run begins with a rough one in PBEsol, which in a charged cell gives a BRMIX warning, as it starts from neutral atoms. Every run is a single point at a structure that r²SCAN relaxed in our DFT code, in a cell that a learned potential had quenched. A defect's structure is a minimum from a search about one site. It needn't be the lowest there, nor its charge the stable one. The cell has one defect for about 100 O, and a uniform background cancels any charge. Its O are matched to the perfect film's by the least movement, which also names any vacant site, and a distance from the defect is from the nearest of that site and its H. r²SCAN and LAK are meta-GGAs, and HSE06 is a screened hybrid. A shift is a core electron's binding energy, as XPS sees it, less its element's mean in the perfect cell. An initial-state shift has no hole, and is that of the depth of r²SCAN's 1s level, for the metals too. A shift with the hole comes from the cost in total energy of taking an electron from one atom's O 1s, In 3d, Ga 2p or Zn 2p shell and out of the cell, while the valence electrons relax, without spin, and the atoms and the other core electrons are held. That cost less the 1s level's depth is set against its mean over eight O, or two atoms of that metal, drawn at random from the perfect cell, and the difference is added to the initial-state shift. A defect's cell is aligned with the perfect one on the levels of the half of the atoms that lie furthest from the defect. The atoms described are any hydroxyl's O, the nearest metal to any H on metal and, where electrons are trapped, the nearby metal or pair of metals whose spheres gain most s electrons in r²SCAN. Beside an H, those must also match the metals that hold the electrons in our DFT code. If that leaves no O or no metal, the most changed one is added, which is that within 4 Å whose 1s level the defect moves most, up or down. In, Ga and Zn count as bonded to O within 2.65, 2.35 and 2.5 Å, and to H within 2.45, 2.2 and 2.25, and H to O within 1.3.", "film's_making": "The film is modelled by 8 cubic, periodic and stoichiometric cells of 168 atoms, with no surface and no hydrogen of their own. A learned potential cooled each from a melt, at 3 K/ps from 1,900 to 700 K, at no pressure. r²SCAN relaxed the cells to zero pressure, though a cube keeps a shear stress of about 1 GPa, and aged them: it put a vacancy (neutral, and +2) or a proton at each O, or a hydride beside each metal atom, relaxed, undid that and relaxed again, and kept any form that was over 0.04 eV lower with no O–O or metal–metal bond. A wider search can still find lower ones. A sputtered or ALD film isn't made so, and its structure may differ.", "known_errors": "An initial-state shift can have the wrong sign beside a defect: in our first 450 or so defects, r²SCAN's hole added 0.4 to 1.0 eV at a hydroxyl, and took 0.3 to 1.0 eV from a metal with trapped electrons, 0.2 ± 0.1 from a hydride's metal and 0.1 ± 0.2 from an O beside a vacancy. Beside a charged defect that was alone, with no free carriers, the shifts would be roughly 0.2 eV higher for each positive charge and lower for each negative one, which can be 100% of them, and that isn't added. The few drawn atoms leave the zero of the shifts with a hole unsure by about 0.04 eV, or 8% of a shift of 0.5 eV. In five defects' cells, a cutoff of 600 eV or four k-points moved r²SCAN's shifts by at most 0.01 eV, or 2% of their mean size. Between gases, such shifts were within about 5% of those of PySCF with all electrons, though each metal had only two or three gases. No larger cell was tried, and no second code has repeated a film.", "lab_check": "Against hydroxyls' measured O 1s shifts in eight crystalline hydroxides and oxyhydroxides, r²SCAN's were 14% (0.16 eV) off on average, mostly too small, which passes our bar of 25%. LAK's and HSE06's were 12% off. In amorphous InGaZnO₄, ZnGa₂O₄ and ZnAl₂O₄, seven separations of O 1s from a metal's line, less the same in that metal's own oxide, were 92% (0.23 eV) off in r²SCAN, which misses that bar, though the sources themselves scatter by 0.1 to 0.3 eV. The shifts of metal–metal bonds in GaSe and InSe had the right sign and were 33% too small, but are too few for a test. No shift at a vacancy or a hydride was checked.", "series": "XPS shifts: added H atoms in amorphous InGaZnO₄ (cooled at 3 K/ps)", "cell": {"name": "cell 2, site 106", "atoms_with_no_defect": "In24 Ga24 Zn24 O96", "side_Å": 12.95, "film's_density_g/cm³": 5.88}, "charge": "−1", "hydrogen_is": "a hydroxyl", "atoms_within_4_Å_of_the_defect_or_described_below,_by_their_numbers_in_this_cell,_xyz_in_Å": "H 168: 0.00 0.00 0.00; O 127: -0.58 0.73 -0.24; Ga 29: -2.06 0.42 -1.53; Ga 39: -1.45 1.77 1.29; O 144: -1.75 0.04 2.20; O 88: 1.20 0.78 -2.64; O 118: 0.25 1.91 2.40; Zn 63: -0.02 2.84 -1.22; Zn 69: 0.03 -0.01 3.12; Zn 68: -2.64 -1.29 1.17; O 106: -2.76 -1.28 -0.85; In 17: 0.80 -1.30 -2.83; O 91: 2.23 -0.44 2.31; O 84: -1.24 -0.51 -2.98; O 152: 1.91 2.83 -0.48; Ga 38: 2.61 1.51 -1.73; O 153: 0.21 -2.46 2.46; O 139: -3.19 1.42 -0.30; O 81: -1.12 3.37 0.31; O 130: -1.62 2.13 -2.36; Ga 43: 1.39 -3.16 -0.93; Zn 65: -1.83 -2.99 -0.96; Zn 61: 2.04 2.56 1.65; Ga 31: 2.02 -2.27 2.18; O 161: 3.68 0.34 -0.87; O 99: 2.65 -2.89 0.55; Zn 50: 3.84 0.14 1.00", "about_this_form": ["Its H is bonded as at charge +1, and metals nearby trap the two further electrons. Except in Ga-rich films with no In, such forms nearly always lie over their site's form at +1 in HSE06, even with the Fermi level at the conduction edge.", "The film doesn't go back once this defect is undone, so its changes include a lasting rearrangement."], "atoms": [{"line": "O 1s of atom 127", "is": "a hydroxyl's O", "neighbours_(and_how_many_O_each_metal_has)": "Ga at 1.98 Å (5 O), Ga at 2.04 Å (5 O), Zn at 2.40 Å (5 O); H at 0.963 Å", "from_the_defect_Å": 0.96, "in_the_perfect_film": "Ga at 1.84 Å (4 O), Zn at 1.98 Å (5 O), In at 2.07 Å (6 O)", "moved_from_there_Å": 3.08, "initial-state_shift_in_r²SCAN_eV": 0.77, "of_which_the_change_from_the_perfect_film_eV": 1.16, "shift_with_the_hole_eV": {"r²SCAN": 1.63, "LAK": 1.77, "HSE06": 1.61}}, {"line": "Ga 2p of atom 43", "is": "a metal with a share of the trapped electrons", "neighbours": "O at 1.86, 1.90 and 1.97 Å; nearest metal In at 2.72 Å", "from_the_defect_Å": 3.58, "in_the_perfect_film": "O at 1.82, 1.83, 1.84 and 1.90 Å; nearest metal Zn at 2.96 Å", "moved_from_there_Å": 0.41, "s_electrons_gained_in_r²SCAN": 0.1, "initial-state_shift_in_r²SCAN_eV": 0.31, "of_which_the_change_from_the_perfect_film_eV": 0.32, "shift_with_the_hole_eV": {"r²SCAN": -0.21, "LAK": -0.23, "HSE06": -0.22}}, {"line": "In 3d of atom 17", "is": "a metal with a share of the trapped electrons", "neighbours": "O at 2.13, 2.20, 2.23, 2.35 and 2.46 Å; nearest metal Ga at 2.72 Å", "from_the_defect_Å": 3.21, "in_the_perfect_film": "O at 2.07, 2.18, 2.21, 2.23, 2.25 and 2.25 Å; nearest metal Ga at 3.02 Å", "moved_from_there_Å": 0.25, "s_electrons_gained_in_r²SCAN": 0.1, "initial-state_shift_in_r²SCAN_eV": 0.2, "of_which_the_change_from_the_perfect_film_eV": 0.48, "shift_with_the_hole_eV": {"r²SCAN": -0.27, "LAK": -0.26, "HSE06": -0.34}}], "other_atoms_within_4_Å": {"columns": "the atom (and its neighbours), its distance from the defect in Å, its initial-state shift in r²SCAN, and the change in that from the perfect film, in eV", "rows": ["Ga 29 (5 O) 2.60 -0.04 0.04", "Ga 39 (5 O, was 4 O) 2.63 -0.12 0.03", "O 144 (InGaZn2, was GaZn2) 2.81 -0.09 0.07", "O 88 (In2Ga, was In2GaZn) 3.00 -0.27 -0.15", "O 118 (GaZn3) 3.07 0.36 0.00", "Zn 63 (5 O) 3.09 -0.02 -0.02", "Zn 69 (4 O, was 5 O) 3.12 0.29 0.31", "Zn 68 (4 O) 3.16 0.08 0.22", "O 106 (InGaZn2) 3.16 0.42 0.40", "O 91 (Ga2Zn2) 3.24 0.59 -0.23", "O 84 (In2GaZn) 3.27 -0.39 0.02", "O 152 (Ga2Zn2) 3.45 0.95 0.11", "Ga 38 (4 O) 3.48 -0.17 0.02", "O 153 (In2Ga, was In2GaZn) 3.49 0.23 0.01", "O 139 (InGaZn) 3.51 -0.19 0.29", "O 81 (InGaZn) 3.56 -0.52 -0.31", "O 130 (In2GaZn) 3.57 -0.40 -0.01", "Zn 65 (4 O, was 5 O) 3.64 0.71 0.78", "Zn 61 (4 O) 3.66 0.80 0.07", "Ga 31 (4 O) 3.74 0.33 -0.08", "O 161 (GaZn2) 3.80 0.09 -0.07", "O 99 (Ga3) 3.96 0.61 -0.20", "Zn 50 (4 O) 3.97 0.28 -0.07"]}, "initial-state_shifts_in_r²SCAN_of_the_cell's_95_O_other_than_a_hydroxyl's": {"mean_change_from_the_perfect_film_of_the_13_within_4_Å_eV": -0.01, "greatest_eV": {"here": 1.46, "at_the_same_sites_in_the_perfect_film": 0.99}, "number_over_+0.8_eV": {"here": 2, "at_the_same_sites_in_the_perfect_film": 5}}, "rough_addition_to_the_shifts_beside_the_defect_if_it_were_alone,_with_no_background_or_free_carriers,_as_a_point_charge_in_the_film's_calculated_static_permittivity_eV": -0.21, "mean_seconds_for_one_hole_on_16_vCPUs,_with_the_last_two_starting_from_r²SCAN's_orbitals": {"the start in PBEsol": 286, "r²SCAN": 458, "LAK": 468, "HSE06": 2817}, "run_times": ["r²SCAN ground state, with core levels and field gradients, in VASP, 2 runs (168 to 169 atoms): 670 to 777 s each on 16 vCPUs (AMD EPYC, Intel Xeon).", "single points with a core hole in r²SCAN, then LAK, then HSE06, in VASP, 3 runs (169 atoms): 3,056 to 4,777 s each on 16 vCPUs (AMD EPYC, Intel Xeon).", "LAK ground state, with core levels and field gradients, in VASP (169 atoms): 809 s on 16 vCPUs (Intel Xeon).", "HSE06 ground state, with core levels and field gradients, in VASP (169 atoms): 2,480 s on 16 vCPUs (Intel Xeon)."]}